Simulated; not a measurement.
{"formula": "La3CuGeSe7", "space_group": "P6_3", "property": "relaxed structure and ground state", "method": {"name": "optB86b-vdW", "program": "VASP 6.6.1", "in_general": "The crystal is relaxed with density functional theory in VASP, a plane-wave PAW code, using optB86b-vdW, a nonlocal van der Waals functional, with spin. DFT starts from a learned potential's guess (PET-MAD or PET-OMat) where that lies near the starting structure, and from the starting structure too where the guess goes far. A few collinear magnetic orders are tried wherever a moment survives, and the relaxation keeps the starting symmetry unless such an order lowers it. All this is at 0 K, for perfectly ordered crystals, without zero-point energy, spin–orbit coupling or a Hubbard U. VASP gives the energies, forces and stresses, and our own optimiser moves the atoms and the cell, with the stress corrected for the finite cutoff."}, "values": {"volume_Å3_per_atom": 25.39, "density_g_per_cm3": 6.03, "formation_energy_eV_per_atom": -1.448, "band_gap_eV": 1.11, "least_direct_gap_eV": 1.16, "magnetic_order": "none"}, "structure": {"cell": {"a": 10.701, "c": 6.145}, "sites": [["La", "6c", 0.1323, 0.3562, 0], ["Cu", "2a", 0, 0, 0.0269], ["Ge", "2b", "1/3", "2/3", 0.4159], ["Se", "2b", "1/3", "2/3", 0.7988], ["Se", "6c", 0.0949, 0.2553, 0.515], ["Se", "6c", 0.0971, 0.5772, 0.2628]], "relaxed_in": "optB86b-vdW", "starting_structure": "a measured one from the Crystallography Open Database", "before_relaxation": {"space_group": "P6_3", "cell": {"a": 10.725, "c": 6.133}, "sites": [["La", "6c", 0.1296, 0.3563, 0], ["Cu", "2a", 0, 0, 0.0308], ["Ge", "2b", "1/3", "2/3", 0.4151], ["Se", "2b", "1/3", "2/3", 0.794], ["Se", "6c", 0.0925, 0.2543, 0.5158], ["Se", "6c", 0.1014, 0.5807, 0.2646]]}}, "measured": ["Measured at an unlisted temperature: a = 10.725 Å and c = 6.133 Å (Journal of Alloys and Compounds 335, 5, 2002; COD 1531982). The relaxed volume is 0.2% smaller. In the measured cell, the relaxed fractional coordinates put every atom within 0.05 Å of its measured place."], "notes_on_the_results": {"notes": ["Relaxed La₃CuGeSe₇: space group P6_3, 24 atoms in the primitive cell, 25.39 Å³ per atom, 6.03 g/cm³", "Neighbours: La has 8 Se at 2.98 to 3.30 Å and 1 Cu at 3.34 Å. Cu has 3 Se at 2.39 Å, 2 Cu at 3.07 Å and 3 La at 3.34 Å [CuSe₃ trigonal plane]. Ge has 4 Se (1 at 2.35 and 3 at 2.40 Å) [GeSe₄ tetrahedron, angles 106 to 113°]. Se1 has 1 Ge at 2.35 Å and 3 La at 3.17 Å. Se2 has 1 Cu at 2.39 Å and 4 La (2 at 2.98, 1 at 3.13 and 1 at 3.30 Å). Se3 has 1 Ge at 2.40 Å and 3 La (1 at 3.04, 1 at 3.15 and 1 at 3.23 Å). The shortest La–Ge distance is 3.88 Å.", "Formation energy: −1.448 eV per atom, from double hcp La (space group P6_3/mmc), fcc Cu (space group Fm-3m), Ge (space group Fd-3m) and trigonal Se (space group P3_121).", "Magnetism: no moments survive from a start with parallel spins.", "Band gap (optB86b-vdW): 1.11 eV, indirect, from a point near k = (0, 0, 0.1) to a point near k = (0, 0, 0.34). At their nearest, the two edges' k-points lie 0.26 Å⁻¹ apart. The least direct gap is 1.16 eV, at a point near k = (0, 0, 0.33). Here k is in the reciprocal axes of the conventional cell."]}, "run_times": {"this_calculation": ["The learned potential PET-MAD, first guess at the structure, which DFT may not use (24 atoms): 16 s on 4 vCPUs (Intel Xeon).", "VASP, optB86b-vdW single point, 2 runs (24 atoms): 1.7 min (12 k-points, spin-polarised, light settings) and 4.1 min (45 k-points) on 32 vCPUs (Intel Xeon).", "The learned potential PET-OMat, finite-difference Hessian to precondition DFT's relaxation (24 atoms): 11 s on 4 vCPUs (AMD EPYC).", "VASP, optB86b-vdW relaxation (24 atoms, 12 k-points, 5 steps): 10 min on 32 vCPUs (Intel Xeon).", "VASP, optB86b-vdW single point with band energies (24 atoms, 36 k-points, bands at 56 k-points): 16 min on 32 vCPUs (AMD EPYC).", "Together these used 17 vCPU-hours."]}}